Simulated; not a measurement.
{"step": "Ir(CH2CHCH)(CO)3* → Ir(CO)3* + CH2CHCH*", "face": "Ir(100)", "about": "Part of a network of reactions for the thermal atomic layer deposition of Ir on itself. The slab was cut from the crystal at rev-vdW-DF2's lattice (a = 3.859 Å), and is 7.7 Å thick, with its lowest 60% of atoms held. In rev-vdW-DF2 its surface energy is 22% above that of the lowest face that was tried, (111). In rev-vdW-DF2's tests of this slab with Cl, CO and an adatom, a finer k-mesh than the energies' moved an energy of adsorption by up to 0.009 eV (0.5%), a wider cell (where the site was the same) by 0.02 eV (0.9%), and more held layers by 0.06 eV (3.3%), where the percentages are of those energies' mean size. This face is as it was cut. A real clean Ir(100) takes on a denser, nearly hexagonal top layer, which many adsorbates undo, and which wasn't calculated.", "method": "Plane-wave PAW DFT in our DFT code. rev-vdW-DF2 made the structures and vibrations, from starts that learned potentials proposed, and r²SCAN+rVV10, optB88-vdW and RPBE are single points on those structures. optB88-vdW is close kin to rev-vdW-DF2, so their agreement shows little, and RPBE has no dispersion, so it binds large fragments too weakly. A star marks what is adsorbed. Each fragment is alone in its cell on a clean face, where a film that grows is crowded and rough. Energies are electronic, with no zero-point energy unless they say so. The slab is Ir125, with its lowest 75 atoms held, in a cell of 1.86 nm² by 25 Å, with a dipole correction. Its k-mesh is 2×2 shifted for structures and 3×3 shifted for energies, which are extrapolated from a Gaussian smearing of 0.2 eV. Each energy had a search for lower electronic states. rev-vdW-DF2's also tested for a magnet, and the other methods have spin only where it found one. Wavenumbers are with the slab held still, so by the reduced mass the stretch of a bond to one of its atoms is too low, by up to about half where that atom is much the lighter. Reactants and products are each at their lowest found, and apart, from runs that aren't among those timed here. Atoms count as bonded within 1.22 times the sum of their covalent radii plus 0.1 Å, and hollows of different stacking aren't told apart.", "search": "The learned potential PET-MAD began 32 scans, and refined the lowest, which it also tried at 24 other places. Another learned potential climbed from 32 copies of the lowest tops. DFT tried 4 of the lowest paths, and a lower one may exist. Moves between sites and conformers are taken to be faster than the step. One calculator jumped between all these structures, which is the likely cause of any warning on its trajectory's energy.", "known_errors": ["Against 15 barriers of small molecules on Ru, Rh, Ir and NiAl, derived from measurements (three are those of functionals that match molecular beams, one of them RPBE), the mean absolute error was 0.41 eV (46% of the mean size) in rev-vdW-DF2, 0.50 (55%) in r²SCAN+rVV10, 0.35 (39%) in optB88-vdW and 0.16 (18%) in RPBE. On average rev-vdW-DF2 put the 7 from the gas 0.56 eV (77%) too low, the 5 splittings on the surface 0.29 eV (31%) too low and the 3 recombinations 0.28 eV (22%) too high. In rev-vdW-DF2, 29 differences between them of over 0.2 eV (0.87 on average) were 58% off, and 86% had the right sign. So rev-vdW-DF2 missed our pass mark (0.2 eV and 25%, with differences under 50% off and 85% right in sign). RPBE met it. Trends between faces are barely tested. No measured case had a halogen, a precursor or a large ligand, or was on Mo or a silicide.", "In all 26 whole reactions that were checked against tabulated enthalpies (of metal halides, carbonyls and RuO₄), all four methods put the way from the gaseous precursor to the film too far uphill, by a mean 1.6 to 1.9 eV a molecule (47% to 57% of the mean size). Their spread doesn't show this error, and how it's shared among the steps is unknown.", "A random 162 steps were searched again on PET-MAD alone, about three times as hard and from another seed. In rev-vdW-DF2 its top was over 0.1 eV lower (about 14% of a typical barrier) in 24, and that much higher in 11. Only 10 of the lower ones were converged saddles that lead to the products, and those were at most 0.5 eV lower.", "As a test of the program alone, VASP made r²SCAN+rVV10 single points on the same structures for 1099 steps of smaller fragments without spin. Its barriers differed from our DFT code's by a mean 0.004 eV (0.6% of their mean size), and by at most 0.03."], "outcome": "The top is a saddle that was converged on DFT's forces, with a negative curvature along its mode. DFT relaxations from its two sides gave the structures before and after it. Those could stop at 0.05 eV/Å, so either may be a shelf and no true minimum.", "top_above_the_reactants_eV": {"rev-vdW-DF2": 0.14, "r²SCAN+rVV10": 0.13, "optB88-vdW": 0.13, "RPBE": 0.12, "range": "0.02 eV, 15% of their mean size (0.01 eV without RPBE)"}, "reaction_energy_eV": {"rev-vdW-DF2": -0.39, "r²SCAN+rVV10": -0.52, "optB88-vdW": -0.35, "RPBE": -0.43, "range": "0.17 eV, 40% of their mean size (0.17 eV without RPBE)", "signs": "agree"}, "rates": {"about": "By transition-state theory, at kT/h over the highest in free energy of the top and the two sides, with no tunnelling, diffusion or count of equivalent paths. Where two fragments meet, a constant is per site, and is to be multiplied by both coverages. The adsorbate's atoms vibrate harmonically on a rigid slab, with imaginary modes and those under 50 cm⁻¹ raised to that, which understates the entropy of what is loosely bound.", "°C": [200, 300, 400], "forward": {"rev-vdW-DF2_zero_point_change_to_the_top_eV": -0.01, "rev-vdW-DF2_prefactor_over_the_top_at_300_°C_per_s": "5.0e+12", "log10_rate_constant_per_s": {"rev-vdW-DF2": [11.3, 11.6, 11.7], "r²SCAN+rVV10": [11.4, 11.6, 11.8], "optB88-vdW": [11.3, 11.6, 11.8], "RPBE": [11.5, 11.8, 11.9], "range": [0.2, 0.2, 0.2], "range_without_RPBE": [0.1, 0.0, 0.1]}}, "backward": {"rev-vdW-DF2_zero_point_change_to_the_top_eV": 0.03, "rev-vdW-DF2_prefactor_over_the_top_at_300_°C_per_s": "6.0e+12", "log10_rate_constant_per_s": {"rev-vdW-DF2": [6.8, 7.8, 8.6], "r²SCAN+rVV10": [5.5, 6.7, 7.7], "optB88-vdW": [7.3, 8.3, 9.0], "RPBE": [6.6, 7.7, 8.5], "range": [1.8, 1.6, 1.3], "range_without_RPBE": [1.8, 1.6, 1.3]}}}, "in_rev-vdW-DF2": {"apart": {"Ir(CH2CHCH)(CO)3*": "Ir to 4 Ir; C to 1 Ir (×5)", "Ir(CO)3*": "Ir to 4 Ir; C to 1 Ir (×2)", "CH2CHCH*": "C to 2 Ir (×2); C to 1 Ir; H to 1 Ir"}, "along_the_path": {"before": {"eV_against_the_top_on_the_structures_mesh": -0.14, "parting_Ir1–C2_Å": 2.17, "bonded": "Ir to 4 Ir; C to 1 Ir (×5)"}, "top": {"eV_against_the_top_on_the_structures_mesh": 0.0, "parting_Ir1–C2_Å": 2.59, "bonded": "Ir to 4 Ir; C to 1 Ir (×5)"}, "after": {"eV_against_the_top_on_the_structures_mesh": -0.2, "parting_Ir1–C2_Å": 3.26, "bonded": "Ir to 4 Ir; C to 2 Ir; C to 1 Ir (×4)"}}, "at_the_top": {"bonds_to_the_slab_Å": {"Ir1–Ir(s)": [2.75, 2.76, 2.79, 2.81], "C2–Ir(s)": [2.02], "C4–Ir(s)": [2.23], "C6–Ir(s)": [2.12], "C9–Ir(s)": [2.05], "C13–Ir(s)": [2.07]}, "own_bonds_Å": {"C2–C4": 1.45, "C4–C6": 1.48, "Ir1–C9": 2.05, "C9–O10": 1.18, "Ir1–C11": 1.87, "C11–O12": 1.16, "Ir1–C13": 2.01, "C13–O14": 1.18}, "bader_charge_e": -0.42, "bader_charges_e": {"Ir1": 0.4, "C2": -0.23, "C4": -0.08, "C6": -0.11, "C9": 0.83, "O10": -1.07, "C11": 0.95, "O12": -1.09, "C13": 0.83, "O14": -1.07}, "work_function_eV": {"clean": 5.81, "with_it": 5.8}, "d_band_centre_of_the_bonded_atoms_when_clean_eV": -2.03, "largest_move_of_a_slab_atom_Å": 0.14, "wavenumbers_cm-1": "185i 44 54 61 69 75 86 126 143 190 215 220 346 371 382 395 396 431 439 467 482 501 507 524 553 692 795 884 917 1028 1050 1153 1194 1316 1378 1801 1814 1997 2948 2977 2998 3020", "structure_Å": "Ir1 0.00 0.00 2.01; C2 2.23 -1.31 1.84; H3 2.07 -2.21 2.44; C4 3.48 -0.63 2.11; H5 4.13 -1.16 2.82; C6 3.69 0.84 2.08; H7 2.83 1.42 2.43; H8 4.61 1.13 2.60; C9 -1.32 -1.56 2.16; O10 -1.78 -2.21 3.03; C11 0.63 0.14 3.77; O12 1.00 0.24 4.85; C13 -1.39 1.44 2.17; O14 -1.94 2.08 3.00; Ir(s) -1.48 -1.46 0.12; Ir(s) -1.48 1.40 0.10; Ir(s) 1.30 -1.40 0.04; Ir(s) 1.27 1.37 -0.02; Ir(s) 4.03 -1.39 0.09; Ir(s) 4.00 1.34 0.04"}}, "notes": ["Whatever has over nine atoms other than H is in a wider cell than the rest. Each energy is taken against its own cell's clean slab."], "run_times": ["a search for a fragment's poses with the learned potential PET-MAD (139 atoms): 1,613 s on 16 vCPUs (AMD EPYC).", "a search for a step's saddles with the learned potential PET-MAD (139 atoms): 1,919 s on 16 vCPUs (AMD EPYC).", "rev-vdW-DF2 search for a saddle and its ends in our DFT code, with the learned potential PET-MAD choosing the steps, 2 runs (139 atoms): 1,905 to 6,529 s each on 16 vCPUs (Intel Xeon).", "rev-vdW-DF2 relaxation of a slab in our DFT code (125 atoms): 186 s on 16 vCPUs (Intel Xeon).", "a run of our DFT code that needed more memory, 2 runs (125 to 139 atoms): 450 to 667 s each on 16 vCPUs (Intel Xeon).", "rev-vdW-DF2 single point on a slab in our DFT code, with a search for lower electronic states, 2 runs (125 to 139 atoms): 477 to 863 s each on 32 vCPUs (AMD EPYC, Intel Xeon).", "r²SCAN+rVV10 single point on a slab in our DFT code, with a search for lower electronic states, 2 runs (125 to 139 atoms): 405 to 467 s each on 16 vCPUs (AMD EPYC).", "optB88-vdW single point on a slab in our DFT code, with a search for lower electronic states, 2 runs (125 to 139 atoms): 155 to 390 s each on 16 vCPUs (AMD EPYC, Intel Xeon).", "RPBE single point on a slab in our DFT code, with a search for lower electronic states, 2 runs (125 to 139 atoms): 231 to 472 s each on 16 vCPUs (Intel Xeon).", "rev-vdW-DF2 single point on a slab in our DFT code, with a search for lower electronic states (125 atoms): 291 s on 16 vCPUs (Intel Xeon).", "searches for saddles and their ends with a learned potential, and not DFT (139 atoms): 32 s on one shared H100.", "rev-vdW-DF2 force constants of an adsorbate by finite differences in our DFT code, 3 runs (139 atoms): 1,248 to 1,852 s each on 16 vCPUs (AMD EPYC)."]}